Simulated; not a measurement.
{"formula": "RhSnSb", "space_group": "P2_1/c", "property": "Mössbauer parameters", "of": {"nucleus": "119Sn"}, "method": {"name": "r²SCAN", "program": "dft", "known_error": "In our tests its isomer shifts missed 27 measured ones by 0.12 mm/s on average, and its splittings were typically a quarter off, and too large for tin(II)."}, "notes": ["The parameters are for atoms at rest. Velocities are for the γ ray of 23.87 keV. The splitting has the sign of eQVzz, for the excited level's tabulated quadrupole moment Q of −132 mb (Stone, IAEA, INDC(NDS)-0833, 2021).", "The isomer shift is against CaSnO₃ or SnO₂, from the density at the nucleus by a straight line that is fitted to the measured shifts of 27 sites. How well it ranks similar crystals hasn't been tested.", "Spin–orbit coupling is left out, which can move the gradients at and beside Sn and Sb. In our tests it moved some heavy elements' by next to nothing, and Bi's in Bi₂Se₃ by over half."], "structure": {"cell": {"a": 6.383, "b": 6.645, "c": 6.922, "beta": 117.43}, "sites": [["Rh", "4e", 0.2425, 0.0074, 0.4974], ["Sn", "4e", 0.3449, 0.6486, 0.6908], ["Sb", "4e", 0.1597, 0.1275, 0.8195]], "relaxed_in": "r²SCAN", "starting_structure": "a calculated one from the Alexandria database"}, "values": {"sites": {"Sn": {"isomer_shift_mm_per_s": 2.16, "quadrupole_splitting_mm_per_s": 1.79, "Vzz_1e21_V_per_m2": -21.4, "asymmetry": 0.25, "Vzz_axis": "at 25° to its shortest bond (to Rh)"}}}, "ground_state": {"method": "r²SCAN", "program": "dft", "energy_above_hull_meV_per_atom": 69, "magnetic_order": "none"}, "notes_on_the_results": {"notes": ["By Löwdin's projections, Sn's valence shell holds 1.52 s and 2.48 p electrons, of which the p orbital along the axis of Vzz holds 0.97 electrons, and the two across it 0.75 each on average. These counts move charge from anions to cations, so they compare only between sites with like neighbours, and to about 0.03 electron. In our tests such counts followed large changes of a gradient, but not always those of about 10%. In a few test crystals an s electron was worth about +3.6 mm/s of shift, and a p electron −0.4."]}, "run_times": {"this_property": ["r²SCAN single point with electric field gradients, 2 runs (12 atoms): 9 s (336 k-points) and 21 s (720 k-points) on 16 vCPUs (AMD EPYC).", "r²SCAN single point (12 atoms, 336 k-points): 15 s on 16 vCPUs (AMD EPYC).", "Together these used 12 vCPU-minutes."]}}